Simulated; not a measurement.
{"fragment": "C2", "formula": "C2", "face": "β-Mo₂N(001)", "about": "Part of a network of reactions for the thermal atomic layer deposition of Mo2N on itself. The slab was cut from the crystal at rev-vdW-DF2's lattice (a = 4.244, c = 7.987 Å), and is 10.3 Å thick, with its lowest 67% of atoms held and Mo and N outermost. In rev-vdW-DF2 it had the lowest surface energy of 12 endings with the film's own formula, of 8 low-index faces that aren't polar, each in its smallest cell. In rev-vdW-DF2's tests of this slab with Cl, CO and an adatom, a finer k-mesh than the energies' moved an energy of adsorption by up to 0.03 eV (1.3%), a wider cell (where the site was the same) by 0.01 eV (0.4%), and more held layers by 0.01 eV (0.6%), where the percentages are of those energies' mean size. In rev-vdW-DF2 3.5% of the bulk crystal's phonon modes are imaginary, down to 125i cm⁻¹, so it may distort, though this slab didn't. By that functional's static energies this ending would take up more N wherever the film is stable, so a lone fragment here binds to a face that would probably be partly covered. Vibrations are taken on a rigid slab, so by the reduced mass the stretch of a bond to one of its N, other than H's, can be a quarter or more too low. The film is taken to be this form of the crystal, though it may grow in another, or be amorphous.", "method": "Plane-wave PAW DFT. rev-vdW-DF2 made the structures and vibrations, from starts that learned potentials proposed, and r²SCAN+rVV10, optB88-vdW and RPBE are single points on those structures. optB88-vdW is close kin to rev-vdW-DF2, so their agreement shows little, and RPBE has no dispersion, so it binds large fragments too weakly. A star marks what is adsorbed. Each fragment is alone in its cell on a clean face, where a film that grows is crowded and rough. Energies are electronic, with no zero-point energy unless they say so. The slab is Mo72N36, with its lowest 72 atoms held, in a cell of 1.08 nm² by 25 Å, with a dipole correction. Its k-mesh is 2×2 shifted for structures and 3×3 shifted for energies, which are extrapolated from a Gaussian smearing of 0.2 eV. Each energy had a search for lower electronic states. rev-vdW-DF2's also tested for a magnet, and the other methods have spin only where it found one. Free molecules and solids were relaxed in rev-vdW-DF2 too, in cells and meshes of their own, and each method has one cutoff for them and the slab. Atoms count as bonded within 1.22 times the sum of their covalent radii plus 0.1 Å, and hollows of different stacking aren't told apart. Wavenumbers are with the slab held still, so by the reduced mass the stretch of a bond to one of its atoms is too low, by up to about half where that atom is much the lighter.", "search": "The learned potential PET-MAD relaxed 40 starts, which were made by docking it at random sites. It then tried 16 changes to the lowest. Another learned potential relaxed 48 more starts. DFT relaxed 2 of the proposed structures.", "known_errors": ["Against 9 binding energies of H, O and small molecules on Ru, Rh and Ir, derived from measurements, the mean absolute error was 0.33 eV (29% of the mean size) in rev-vdW-DF2, 0.49 (43%) in r²SCAN+rVV10, 0.33 (29%) in optB88-vdW and 0.29 (25%) in RPBE. In rev-vdW-DF2, all of them were too strong. RPBE's error is mostly that of NH₃ and two alkanes, which it binds too weakly or not at all. In rev-vdW-DF2, 7 differences between them of over 0.2 eV (0.61 on average) were 25% off, and 100% had the right sign. So rev-vdW-DF2 missed our pass mark (0.2 eV and 25%, with differences under 50% off and 85% right in sign). Trends between faces are barely tested. No measured case had a halogen, a precursor or a large ligand, or was on Mo or a compound.", "No measured case had B, Si, P, a bare cluster or a C–C scission, and the error in an energy of formation grows with each atom.", "A random 75 early fragments were searched again, about three times as hard and from another seed. In rev-vdW-DF2 that found a state over 0.1 eV lower (3% of a mean formation energy) in 6 of them, by at most 0.8 eV. The larger ones among them had had about 50 to 65 starts on PET-MAD, where later ones have 112."], "formation_energy_eV": {"reaction": "2 CH4(g) → C2* + 4 H2(g)", "rev-vdW-DF2": 2.65, "r²SCAN+rVV10": 2.9, "optB88-vdW": 2.67, "RPBE": 3.37, "range": "0.72 eV, 25% of their mean size (0.25 eV without RPBE)", "signs": "agree"}, "formation_energy_per_atom_eV": {"rev-vdW-DF2": 1.33, "r²SCAN+rVV10": 1.45, "optB88-vdW": 1.33, "RPBE": 1.69}, "in_rev-vdW-DF2": {"bonded": "C to 3 Mo (×2)", "bonds_to_the_slab_Å": {"C1–Mo(s)": [2.04, 2.41, 2.41], "C2–Mo(s)": [2.04, 2.41, 2.41]}, "own_bonds_Å": {"C1–C2": 1.32}, "bader_charge_e": -1.23, "bader_charges_e": {"C1": -0.61, "C2": -0.62}, "work_function_eV": {"clean": 4.15, "with_it": 4.46}, "d_band_centre_of_the_bonded_atoms_when_clean_eV": -0.3, "largest_move_of_a_slab_atom_Å": 0.23, "wavenumbers_cm-1": "293 350 397 403 523 1478", "poses_and_their_eV_above_it_on_the_structures_mesh": [["C to 3 Mo (×2)", 0.0], ["C to 3 Mo (×2)", 0.34]], "structure_Å": "C1 0.00 0.00 1.12; C2 0.94 0.93 1.11; Mo(s) -1.04 -1.04 -0.30; Mo(s) -0.86 1.81 -0.22; Mo(s) 1.80 -0.88 -0.22; Mo(s) 1.98 1.96 -0.30"}, "run_times": ["a search for a fragment's poses with the learned potential PET-MAD (110 atoms): 153 s on 16 vCPUs (AMD EPYC).", "relaxations with a learned potential, and not DFT (110 atoms): 7 s on one shared H100.", "rev-vdW-DF2 relaxation of a slab, 3 runs (108 to 110 atoms): 56 to 104 s each on 16 vCPUs (AMD EPYC, Intel Xeon).", "rev-vdW-DF2 single point on a slab, with a search for lower electronic states, 3 runs (108 to 110 atoms): 35 to 1,330 s each on 16 vCPUs (AMD EPYC, Intel Xeon).", "r²SCAN+rVV10 single point on a slab, with a search for lower electronic states, 2 runs (108 to 110 atoms): 332 to 438 s each on 16 vCPUs (Intel Xeon).", "optB88-vdW single point on a slab, with a search for lower electronic states, 2 runs (108 to 110 atoms): 121 to 247 s each on 16 vCPUs (Intel Xeon).", "RPBE single point on a slab, with a search for lower electronic states, 2 runs (108 to 110 atoms): 59 to 180 s each on 16 vCPUs (AMD EPYC, Intel Xeon).", "rev-vdW-DF2 force constants of an adsorbate by finite differences in the DFT code (110 atoms): 307 s on 16 vCPUs (AMD EPYC)."]}